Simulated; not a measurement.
{"material": "amorphous La₅₄Ta₄₆ oxide", "family": "optical oxide films and glasses", "design": {"base": "La", "second": "Ta", "second_percent": 46, "third": null, "third_percent": 0, "fourth": null, "fourth_percent": 0}, "nominal_atomic_percent": {"La": 18.24, "O": 66.22, "Ta": 15.54}, "method": "One cell of this glass, which learned potentials quenched from the melt and DFT then relaxed. One cell's values scatter about the glass's. Springs kept the hot anions from pairing. So fast a quench leaves more disorder than a real glass has, and the composition may really crystallise or unmix. VASP then calculated the cells in r²SCAN+rVV10 at one k-point, without spin. A cell counts as relaxed if no force is over 0.15 eV/Å. A learned potential proposes how the ions follow a strain or a field, and directions in which it slides are pinned. That can leave one cell's modulus a fifth too high. The moduli are Voigt's averages, an upper bound. Neighbours are counted within 1.32 times the cation's usual distance to its three nearest anions, and their means are over the cations. The mean bond length averages each kind of bond's median. The formation energy is from the elements' crystals and molecules, whose runs had their own cutoff and k-meshes, with no correction. The electrons' responses are plain r²SCAN's. The spectrum is of independent electrons on a finer mesh, with the empty bands raised by HSE06's shift. Tauc's line is fitted where α is 30,000 to 200,000 per cm, and no gap is given where it ends well below the cells' lowest transitions. The index is at 633 nm, from ε∞ in a finite field, with that spectrum's dispersion.", "check_against_measurements": {"summary": "Against measurements on dense films and bulk glasses of oxides and oxynitrides, this method's mean error, and its root-mean-square error in a change, were: density 1% low and 5% (45 cases); Young's modulus 18% low and 21% (29 cases); index 1% high and 3% (34 cases); dielectric constant κ 3% low and 37% (76 cases); Tauc gap 13% low and 23% (31 cases, and 1 with no value). Over amorphous materials of all sorts, they were 1% high and 2% for 50 bond lengths, and 1% high and 13% for 53 coordination numbers. No formation energy or thermal conductivity was compared.", "properties": {"density": {"bar": "met", "least_change_taken_as_resolved": "12%"}, "Young's modulus": {"bar": "missed, with an error in a change of 21% (23% among films), against a bar of 11% and 64% for predicting no change", "least_change_taken_as_resolved": "26%"}, "refractive index": {"bar": "missed, with an error in a change of 4.1% among films, against a bar of 3.5% and 19% for predicting no change", "least_change_taken_as_resolved": "7%"}, "dielectric constant κ": {"bar": "missed, with an error in a change of 37% (45% among films), against a bar of 15% and 90% for predicting no change", "least_change_taken_as_resolved": "57%"}, "Tauc gap": {"bar": "missed, with an error in a change of 23%, against a bar of 9% and 39% for predicting no change", "least_change_taken_as_resolved": "26%"}, "mean bond length": {"bar": "missed, with an error in a change of 2.7% among films, against a bar of 2% and 22% for predicting no change", "least_change_taken_as_resolved": "4%"}, "mean coordination number": {"bar": "missed, with an error in a change of 13% (15% among films), against a bar of 10% and 69% for predicting no change", "least_change_taken_as_resolved": "17%"}}}, "known_limit": "In the comparison with measurements, five of nine films with much La or Zr had a calculated κ of 1.6 to 1.8 times the measured one, though two of LaLuO₃ had a third too little. So a rise in κ that comes from adding either may not be real.", "atoms_in_the_cell": {"La": 18, "O": 67, "Ta": 16}, "density_g_per_cm3": 6.972, "youngs_modulus_gpa": 79.293, "mean_coordination": 6.559, "mean_bond_length_angstrom": 2.27, "formation_energy_ev_per_atom": -3.461, "static_dielectric_constant": 21.302, "refractive_index": 2.054, "tauc_gap_ev": 5.053, "bulk_modulus_gpa": 79.936, "shear_modulus_gpa": 29.705, "electronic_dielectric_constant": 4.075, "hse06_gap_between_levels_at_gamma_ev": 4.915, "failures": [], "structure_from_the_learned_potential": {"cubic_cell_side_angstrom": 11.664, "positions_angstrom": {"La": [[6.36, 9.801, 3.191], [7.782, 8.489, 11.637], [1.776, 10.288, 10.449], [4.766, 2.267, 2.994], [5.57, 4.055, 6.054], [9.178, 3.857, 5.645], [2.431, 7.218, 7.412], [1.752, 6.692, 11.138], [10.954, 2.493, 1.947], [10.796, 9.409, 2.289], [1.408, 2.689, 10.731], [10.753, 8.761, 8.397], [3.429, 6.594, 3.763], [2.856, 10.568, 5.062], [10.841, 0.052, 5.736], [7.381, 5.457, 9.038], [8.12, 6.433, 3.348], [9.122, 2.224, 8.707]], "O": [[1.794, 6.129, 2.069], [6.59, 0.728, 2.516], [8.677, 0.079, 9.962], [1.486, 0.019, 6.792], [5.552, 1.744, 5.201], [6.9, 6.289, 1.266], [4.075, 7.003, 0.909], [0.569, 1.817, 4.237], [9.607, 6.218, 5.34], [0.166, 4.263, 6.157], [3.003, 3.919, 4.127], [7.525, 3.627, 7.348], [1.114, 10.623, 3.366], [4.937, 4.392, 1.887], [4.687, 6.366, 5.919], [10.998, 7.164, 3.351], [2.143, 0.694, 9.447], [9.644, 5.08, 1.655], [0.067, 4.306, 3.488], [3.891, 9.055, 10.629], [9.228, 0.753, 1.345], [9.906, 1.835, 6.627], [3.295, 0.538, 3.297], [9.505, 10.613, 7.454], [8.328, 8.628, 2.436], [1.631, 1.848, 1.431], [4.235, 0.408, 7.124], [0.128, 4.299, 0.657], [5.248, 4.818, 8.145], [6.123, 7.092, 10.522], [11.207, 10.71, 9.846], [9.664, 9.905, 0.359], [11.497, 5.426, 9.984], [5.53, 4.535, 10.643], [2.315, 2.584, 6.363], [1.934, 8.696, 0.699], [11.628, 6.695, 7.314], [11.266, 8.834, 5.734], [9.811, 11.154, 3.618], [3.735, 6.666, 9.392], [10.905, 1.659, 11.173], [8.939, 6.594, 10.687], [1.481, 6.544, 5.057], [6.235, 7.42, 7.82], [3.916, 9.012, 2.915], [7.169, 4.647, 4.558], [7.161, 0.609, 7.714], [0.33, 11.194, 0.847], [6.773, 9.869, 6.967], [8.692, 8.921, 9.264], [3.481, 8.395, 5.461], [9.007, 3.938, 10.553], [11.225, 6.893, 0.629], [4.172, 8.898, 7.796], [2.034, 5.052, 8.381], [5.178, 10.39, 5.213], [5.743, 9.379, 0.981], [3.362, 2.83, 8.854], [1.24, 8.332, 9.273], [2.927, 4.566, 11.065], [6.436, 7.951, 4.645], [0.103, 2.91, 8.727], [9.79, 4.693, 7.98], [3.185, 10.966, 0.845], [6.357, 9.756, 9.664], [7.577, 11.658, 4.849], [9.075, 2.35, 3.602]], "Ta": [[3.846, 8.995, 1.03], [3.811, 4.631, 9.338], [7.866, 10.445, 8.445], [8.418, 0.73, 3.068], [6.178, 0.16, 6.122], [1.346, 3.37, 4.884], [5.146, 8.306, 9.385], [10.034, 5.266, 11.36], [1.899, 0.063, 1.996], [5.384, 8.19, 6.221], [2.687, 1.234, 7.698], [5.354, 5.598, 0.548], [11.652, 4.668, 8.13], [0.007, 5.757, 2.163], [10.167, 11.549, 11.178], [11.324, 7.018, 5.393]]}}, "structure_relaxed_by_dft": {"cubic_cell_side_angstrom": 11.549, "positions_angstrom": {"La": [[6.3, 9.722, 3.154], [7.71, 8.424, 11.519], [1.753, 10.237, 10.338], [4.73, 2.265, 2.895], [5.489, 4.001, 5.99], [9.088, 3.802, 5.566], [2.398, 7.131, 7.309], [1.747, 6.671, 11.039], [10.844, 2.409, 1.928], [10.768, 9.278, 2.206], [1.409, 2.731, 10.644], [10.637, 8.661, 8.345], [3.461, 6.476, 3.679], [2.778, 10.451, 5.047], [10.725, 11.527, 5.664], [7.366, 5.42, 8.919], [8.055, 6.392, 3.326], [9.037, 2.168, 8.621]], "O": [[1.788, 6.05, 2.06], [6.5, 0.709, 2.441], [8.537, 0.053, 9.901], [1.435, 11.519, 6.797], [5.502, 1.72, 5.107], [6.863, 6.264, 1.254], [4.027, 6.984, 0.934], [0.614, 1.734, 4.108], [9.481, 6.197, 5.364], [0.158, 4.184, 6.07], [3.011, 3.893, 4.086], [7.464, 3.565, 7.261], [1.083, 10.507, 3.351], [4.879, 4.47, 1.954], [4.589, 6.285, 5.887], [10.846, 7.09, 3.341], [2.181, 0.739, 9.439], [9.52, 5.01, 1.648], [0.021, 4.226, 3.475], [3.782, 8.943, 10.536], [9.115, 0.701, 1.285], [9.802, 1.789, 6.524], [3.282, 0.525, 3.317], [9.399, 10.511, 7.398], [8.253, 8.581, 2.387], [1.7, 1.901, 1.425], [4.185, 0.401, 7.039], [0.125, 4.238, 0.688], [5.257, 4.81, 8.067], [6.036, 7.016, 10.446], [11.106, 10.693, 9.684], [9.675, 9.717, 0.255], [11.434, 5.23, 9.922], [5.52, 4.452, 10.551], [2.287, 2.534, 6.277], [1.835, 8.69, 0.765], [11.512, 6.583, 7.27], [11.245, 8.789, 5.755], [9.731, 11.022, 3.544], [3.704, 6.615, 9.285], [10.762, 1.715, 11.009], [8.907, 6.546, 10.531], [1.452, 6.415, 4.988], [6.155, 7.379, 7.744], [3.858, 8.966, 2.919], [7.073, 4.609, 4.501], [7.054, 0.618, 7.658], [0.288, 11.211, 0.853], [6.686, 9.768, 6.892], [8.538, 8.761, 9.126], [3.404, 8.286, 5.39], [8.828, 3.89, 10.457], [11.106, 6.83, 0.625], [4.091, 8.863, 7.706], [2.045, 4.982, 8.303], [5.103, 10.217, 5.186], [5.669, 9.36, 0.959], [3.401, 2.81, 8.742], [1.209, 8.248, 9.204], [2.967, 4.573, 11.013], [6.322, 7.813, 4.542], [0.252, 2.776, 8.538], [9.714, 4.566, 7.929], [3.17, 10.93, 0.835], [6.251, 9.703, 9.609], [7.48, 11.498, 4.773], [8.98, 2.337, 3.533]], "Ta": [[3.785, 8.971, 1.041], [3.841, 4.589, 9.264], [7.76, 10.348, 8.392], [8.317, 0.701, 3.035], [6.072, 0.147, 6.078], [1.339, 3.319, 4.787], [5.066, 8.233, 9.283], [9.923, 5.175, 11.25], [1.89, 0.11, 2.02], [5.303, 8.142, 6.133], [2.632, 1.231, 7.649], [5.31, 5.589, 0.529], [0.042, 4.564, 8.027], [0.0, 5.679, 2.151], [10.074, 11.458, 11.081], [11.213, 6.969, 5.354]]}}, "run_times": ["melt and quench on the learned potential PET-MAD-S 1.6 (with VASP's single points, to correct its pressure), 6 runs (100 to 101 atoms): 8,736 to 13,187 s each on 4 vCPUs (AMD EPYC).", "r²SCAN+rVV10 relaxation in VASP, 6 runs (100 to 101 atoms): 707 to 5,110 s each on 16 vCPUs (AMD EPYC, Intel Xeon).", "r²SCAN response to a field in VASP, 4 runs (100 to 101 atoms): 2,186 to 6,195 s each on 16 vCPUs (AMD EPYC, Intel Xeon).", "r²SCAN+rVV10 force constants in VASP, 4 runs (100 to 101 atoms): 1,415 to 3,190 s each on 16 vCPUs (AMD EPYC).", "r²SCAN+rVV10 elastic constants in VASP, 6 runs (100 to 101 atoms): 1,741 to 4,252 s each on 16 vCPUs (AMD EPYC).", "HSE06 levels in VASP, 4 runs (100 to 101 atoms): 539 to 683 s each on 16 vCPUs (AMD EPYC).", "r²SCAN optical spectrum in VASP, 4 runs (100 to 101 atoms): 830 to 1,655 s each on 16 vCPUs (AMD EPYC)."]}